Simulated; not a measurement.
{"step": "Ni(tmeda)* → Ni* + tmeda*", "abbreviations": {"tmeda": "tetramethylethylenediamine, C6H16N2"}, "face": "NiAl(110)", "about": "Part of a network of reactions for the thermal atomic layer deposition of NiAl on itself. The slab was cut from the crystal at rev-vdW-DF2's lattice (a = 2.881 Å), and is 6.2 Å thick, with its lowest 50% of atoms held and Al and Ni outermost. In rev-vdW-DF2 it had the lowest surface energy of 8 endings of 5 low-index faces that aren't polar, each in its smallest cell, at chemical potentials midway between those of the film's equilibria with its two neighbouring solids. In rev-vdW-DF2's tests of this slab with Cl, CO and an adatom, a finer k-mesh than the energies' moved an energy of adsorption by up to 0.02 eV (1.2%), a wider cell (where the site was the same) by 0.01 eV (1.1%), and more held layers by 0.04 eV (2.9%), where the percentages are of those energies' mean size.", "method": "Plane-wave PAW DFT in our DFT code. rev-vdW-DF2 made the structures and vibrations, from starts that learned potentials proposed, and r²SCAN+rVV10, optB88-vdW and RPBE are single points on those structures. optB88-vdW is close kin to rev-vdW-DF2, so their agreement shows little, and RPBE has no dispersion, so it binds large fragments too weakly. A star marks what is adsorbed. Each fragment is alone in its cell on a clean face, where a film that grows is crowded and rough. Energies are electronic, with no zero-point energy unless they say so. The slab is Al32Ni32, with its lowest 32 atoms held, in a cell of 0.94 nm² by 25 Å, with a dipole correction. Its k-mesh is 2×2 shifted for structures and 3×3 for energies, which are extrapolated from a Gaussian smearing of 0.2 eV. Each energy had a search for lower electronic states. rev-vdW-DF2's also tested for a magnet, and the other methods have spin only where it found one. Wavenumbers are with the slab held still, so by the reduced mass the stretch of a bond to one of its atoms is too low, by up to about half where that atom is much the lighter. Reactants and products are each at their lowest found, and apart, from runs that aren't among those timed here. Atoms count as bonded within 1.22 times the sum of their covalent radii plus 0.1 Å, and hollows of different stacking aren't told apart.", "search": "The learned potential PET-MAD began 64 scans, and refined the lowest. Another learned potential climbed from 32 copies of the lowest tops. DFT tried 3 of the lowest paths, and a lower one may exist. Moves between sites and conformers are taken to be faster than the step. One calculator jumped between all these structures, which is the likely cause of any warning on its trajectory's energy.", "known_errors": ["Against 15 barriers of small molecules on Ru, Rh, Ir and NiAl, derived from measurements (three are those of functionals that match molecular beams, one of them RPBE), the mean absolute error was 0.41 eV (46% of the mean size) in rev-vdW-DF2, 0.50 (55%) in r²SCAN+rVV10, 0.35 (39%) in optB88-vdW and 0.16 (18%) in RPBE. On average rev-vdW-DF2 put the 7 from the gas 0.56 eV (77%) too low, the 5 splittings on the surface 0.29 eV (31%) too low and the 3 recombinations 0.28 eV (22%) too high. In rev-vdW-DF2, 29 differences between them of over 0.2 eV (0.87 on average) were 58% off, and 86% had the right sign. So rev-vdW-DF2 missed our pass mark (0.2 eV and 25%, with differences under 50% off and 85% right in sign). RPBE met it. Trends between faces are barely tested. No measured case had a halogen, a precursor or a large ligand, or was on Mo or a silicide.", "In all 26 whole reactions that were checked against tabulated enthalpies (of metal halides, carbonyls and RuO₄), all four methods put the way from the gaseous precursor to the film too far uphill, by a mean 1.6 to 1.9 eV a molecule (47% to 57% of the mean size). Their spread doesn't show this error, and how it's shared among the steps is unknown.", "A random 162 steps were searched again on PET-MAD alone, about three times as hard and from another seed. In rev-vdW-DF2 its top was over 0.1 eV lower (about 14% of a typical barrier) in 24, and that much higher in 11. Only 10 of the lower ones were converged saddles that lead to the products, and those were at most 0.5 eV lower.", "As a test of the program alone, VASP made r²SCAN+rVV10 single points on the same structures for 1099 steps of smaller fragments without spin. Its barriers differed from our DFT code's by a mean 0.004 eV (0.6% of their mean size), and by at most 0.03."], "outcome": "The top is a saddle that was converged on DFT's forces, with a negative curvature along its mode. DFT relaxations from its two sides gave the structures before and after it. Those could stop at 0.05 eV/Å, so either may be a shelf and no true minimum. It's the highest point of a path of several stages, not all of which DFT followed.", "top_above_the_reactants_eV": {"rev-vdW-DF2": 0.96, "r²SCAN+rVV10": 1.11, "optB88-vdW": 0.92, "RPBE": 1.12, "range": "0.20 eV, 19% of their mean size (0.19 eV without RPBE)"}, "reaction_energy_eV": {"rev-vdW-DF2": 0.54, "r²SCAN+rVV10": 0.74, "optB88-vdW": 0.51, "RPBE": 0.83, "range": "0.32 eV, 49% of their mean size (0.23 eV without RPBE)", "signs": "agree"}, "rates": {"about": "By transition-state theory, at kT/h over the highest in free energy of the top and the two sides, with no tunnelling, diffusion or count of equivalent paths. Where two fragments meet, a constant is per site, and is to be multiplied by both coverages. The adsorbate's atoms vibrate harmonically on a rigid slab, with imaginary modes and those under 50 cm⁻¹ raised to that, which understates the entropy of what is loosely bound.", "°C": [200, 300, 400], "forward": {"rev-vdW-DF2_zero_point_change_to_the_top_eV": -0.06, "rev-vdW-DF2_prefactor_over_the_top_at_300_°C_per_s": "4.0e+12", "log10_rate_constant_per_s": {"rev-vdW-DF2": [3.0, 4.7, 5.9], "r²SCAN+rVV10": [1.4, 3.4, 4.8], "optB88-vdW": [3.4, 5.1, 6.2], "RPBE": [1.3, 3.3, 4.7], "range": [2.1, 1.8, 1.5], "range_without_RPBE": [2.0, 1.7, 1.4]}}, "backward": {"rev-vdW-DF2_zero_point_change_to_the_top_eV": -0.05, "rev-vdW-DF2_prefactor_over_the_top_at_300_°C_per_s": "1.8e+13", "log10_rate_constant_per_s": {"rev-vdW-DF2": [9.3, 10.0, 10.5], "r²SCAN+rVV10": [9.8, 10.4, 10.9], "optB88-vdW": [9.4, 10.1, 10.6], "RPBE": [10.6, 11.1, 11.4], "range": [1.3, 1.1, 0.9], "range_without_RPBE": [0.5, 0.4, 0.4]}}}, "in_rev-vdW-DF2": {"apart": {"Ni(tmeda)*": "Ni to 2 Al and 2 Ni", "Ni*": "Ni to 2 Al and 2 Ni", "tmeda*": "N to 1 Al (×2)"}, "along_the_path": {"before": {"eV_against_the_top_on_the_structures_mesh": -0.85, "parting_Ni1–N6_Å": 2.02, "bonded": "Ni to 2 Al and 2 Ni; N to 1 Al"}, "top": {"eV_against_the_top_on_the_structures_mesh": 0.0, "parting_Ni1–N6_Å": 2.78, "bonded": "Ni to 2 Al and 2 Ni; N to 1 Al"}, "after": {"eV_against_the_top_on_the_structures_mesh": -0.01, "parting_Ni1–N6_Å": 3.19, "bonded": "Ni to 2 Al and 2 Ni; N to 1 Al"}}, "at_the_top": {"bonds_to_the_slab_Å": {"Ni1–Ni(s)": [2.31, 2.31], "Ni1–Al(s)": [2.38, 2.48], "N17–Al(s)": [2.31]}, "own_bonds_Å": {"C2–N6": 1.46, "N6–C7": 1.46, "N6–C11": 1.46, "C11–C14": 1.53, "C14–N17": 1.5, "N17–C18": 1.48, "N17–C22": 1.48}, "bader_charge_e": -0.77, "bader_charges_e": {"Ni1": -0.64, "C2": 0.32, "N6": -0.97, "C7": 0.32, "C11": 0.33, "C14": 0.27, "N17": -1.06, "C18": 0.29, "C22": 0.28}, "work_function_eV": {"clean": 4.89, "with_it": 3.18}, "d_band_centre_of_the_bonded_atoms_when_clean_eV": -1.53, "largest_move_of_a_slab_atom_Å": 0.4, "wavenumbers_cm-1": "34i 60 61 66 89 117 126 131 163 165 190 199 213 234 253 278 301 310 343 344 434 450 480 506 767 803 859 969 1004 1006 1028 1036 1059 1073 1086 1129 1139 1155 1181 1217 1247 1255 1297 1329 1372 1385 1387 1392 1406 1410 1418 1421 1425 1429 1436 1439 1445 1449 1459 2742 2791 2798 2821 2837 2872 2887 2895 2919 2980 2984 2995 3000 3020 3027 3033", "structure_Å": "Ni1 0.00 0.00 1.39; C2 3.32 -1.12 3.65; H3 4.05 -0.39 3.27; H4 3.38 -1.14 4.77; H5 3.59 -2.10 3.26; N6 1.99 -0.72 3.19; C7 1.69 0.64 3.61; H8 0.70 0.96 3.21; H9 2.44 1.34 3.19; H10 1.66 0.75 4.72; C11 0.91 -1.63 3.58; H12 0.67 -1.53 4.66; H13 0.00 -1.28 3.03; C14 1.21 -3.08 3.23; H15 1.59 -3.60 4.13; H16 2.00 -3.13 2.45; N17 0.06 -3.87 2.69; C18 -1.25 -3.52 3.28; H19 -1.56 -2.51 2.97; H20 -2.01 -4.22 2.88; H21 -1.22 -3.59 4.38; C22 0.33 -5.29 3.00; H23 -0.46 -5.93 2.59; H24 0.38 -5.43 4.10; H25 1.29 -5.60 2.54; Al(s) -1.59 1.12 0.01; Al(s) 1.69 -1.19 0.03; Ni(s) 1.03 1.33 -0.18; Ni(s) -0.90 -1.46 -0.15; Al(s) 0.03 -3.64 0.39"}}, "run_times": ["a search for a fragment's poses with the learned potential PET-MAD (89 atoms): 1,245 s on 16 vCPUs (Intel Xeon).", "a search for a step's saddles with the learned potential PET-MAD (89 atoms): 5,477 s on 16 vCPUs (Intel Xeon).", "rev-vdW-DF2 search for a saddle and its ends in our DFT code, with the learned potential PET-MAD choosing the steps (89 atoms): 4,192 s on 16 vCPUs (AMD EPYC).", "rev-vdW-DF2 relaxation of a slab in our DFT code (64 atoms): 23 s on 16 vCPUs (AMD EPYC).", "rev-vdW-DF2 single point on a slab in our DFT code, with a search for lower electronic states, 3 runs (64 to 89 atoms): 12 to 405 s each on 16 vCPUs (AMD EPYC, Intel Xeon).", "r²SCAN+rVV10 single point on a slab in our DFT code, with a search for lower electronic states, 2 runs (64 to 89 atoms): 68 to 111 s each on 16 vCPUs (AMD EPYC).", "optB88-vdW single point on a slab in our DFT code, with a search for lower electronic states, 2 runs (64 to 89 atoms): 25 to 122 s each on 16 vCPUs (AMD EPYC, Intel Xeon).", "RPBE single point on a slab in our DFT code, with a search for lower electronic states, 2 runs (64 to 89 atoms): 17 to 24 s each on 16 vCPUs (AMD EPYC).", "searches for saddles and their ends with a learned potential, and not DFT (89 atoms): 41 s on one shared H100.", "rev-vdW-DF2 force constants of an adsorbate by finite differences in our DFT code, 5 runs (89 atoms): 313 to 1,192 s each on 16 vCPUs (AMD EPYC, Intel Xeon)."]}